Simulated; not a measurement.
{"formula": "La2IrSi2", "space_group": "C2/m", "property": "plasma frequency and Fermi velocity", "method": {"name": "r²SCAN", "program": "The DFT code and BoltzTraP2 26.3.1", "known_error": "In our tests on 28 metals, its plasma frequencies missed the measured ones by 13% in the median and were mostly too high, most of all in the magnets Fe and FeSn, at 1.7 and 2.6 times the measured."}, "notes": ["BoltzTraP2 interpolated the bands from 5514 irreducible k-points. The sums over the Fermi surface are at 300 K, without spin–orbit coupling. The plasma frequency is Drude's, unscreened. All electrons are taken to have one mean free path λ, which isn't calculated. Correlations that make electrons heavier are left out."], "values": {"plasma_frequency_eV": 2.5, "rms_fermi_velocity_1e5_m_per_s": 2.67, "resistivity_times_mean_free_path_1e-16_ohm_m2": 24.0, "lowest_plasma_frequency_eV": 1.95, "highest_plasma_frequency_eV": 2.8, "resistivity_times_mean_free_path_along_best_axis_1e-16_ohm_m2": 20.3, "resistivity_times_mean_free_path_along_worst_axis_1e-16_ohm_m2": 32.4}, "structure": {"cell": {"a": 11.287, "b": 4.248, "c": 11.026, "beta": 117.75}, "sites": [["La", "4i", 0.1079, 0, 0.3994], ["La", "4i", 0.2881, 0, 0.8581], ["Ir", "4i", 0.4541, 0, 0.1928], ["Si", "4i", 0.0353, 0, 0.9128], ["Si", "4i", 0.3994, 0, 0.3855]], "relaxed_in": "r²SCAN", "starting_structure": "a calculated one from the Alexandria database"}, "ground_state": {"method": "r²SCAN", "program": "dft", "energy_above_hull_meV_per_atom": 48, "magnetic_order": "none"}, "notes_on_the_results": {"notes": ["The plasma frequency is 2.80 eV along b, 2.66 at 11° from c and 1.95 at 11° from the normal to the bc plane, with a root mean square of 2.50. On their own k-mesh, these sums have 0.78 states per eV and atom at the Fermi level.", "The resistivity times λ is 20.3 × 10⁻¹⁶ Ω m² at 14° from c, 22.3 along b and 32.4 at 14° from the normal to the bc plane, with a harmonic mean of 24.0."]}, "run_times": {"this_property": ["r²SCAN single point with band energies, 13 runs (10 atoms, 240 k-points): from 12 s (bands at 112 k-points) to 53 s (bands at 1,379 k-points) on 16 vCPUs (AMD EPYC), summing to 6.7 min.", "BoltzTraP2, band interpolation and Boltzmann transport, 4 runs (10 atoms, 5 bands): from 3 s (112 irreducible k-points) to 14 s (2,017 irreducible k-points) on 4 vCPUs (AMD EPYC), summing to 25 s.", "BoltzTraP2, band interpolation and Boltzmann transport (10 atoms, 5 bands, 5,514 irreducible k-points): 2.1 min on 32 vCPUs (AMD EPYC).", "Together these used 2.9 vCPU-hours."]}}